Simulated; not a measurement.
{"property": "migration barrier of a dopant or an impurity", "host": "TiO2", "host_structure": "anatase", "guest": "Pt", "defect": "interstitial Pt", "charge": 2, "unpaired_electrons": 0, "choice_of_charge": "A rough first look in r²SCAN tried the charges +2, +1 and 0. This one was taken as the lowest of those over part of the gap. It needn't be the stable one at a given Fermi level.", "definition": "The highest point of the lowest path that was found on which the guest can travel without end in at least one direction, counted from the defect's lowest form (a form is a relaxed local minimum), at a fixed charge and spin. As for diffusion in equilibrium, the path needn't pass through that form, though a guest that starts there has to get out of it first. The guest may take a host atom's site while that atom stays beside it (within 3.3 Å for the lowest form, unless the path has a lower one, and about 4.7 Å on the way, or 0.3 Å more in the larger cell). It leaves out the energy to form the defect, and any trapping at others.", "method": "Plane-wave PAW DFT in our DFT code, on the host's r²SCAN lattice, with the supercell fixed and all atoms free. Forms were relaxed from many starts and joined by climbing-image elastic bands, in r²SCAN at 420 eV, in 96 sites with one mean-value k-point. The search then went on from its low forms and hops in 216 sites with one mean-value k-point. In all it took 75 relaxations and 40 bands in r²SCAN. r²SCAN's barrier is from single points on the deciding structures, at 520 eV with 2×2×2 k-points. HSE06's adds to each of those the change from r²SCAN to HSE06 in the 96-site cell, where both relaxed the forms and the bands. HSE06 had no search of its own. The barrier has no spin polarisation. Single points at 420 eV, with the searches' k-points, then tested the lowest form and the highest saddle against r²SCAN's triplet and, if that lay under 2.5 eV above, against a start with opposite spins. Warnings about magnetism can come from those. A charged cell has a uniform background, and no correction, which would nearly cancel in a barrier. There is no zero-point, thermal, spin–orbit or added dispersion term.", "known_errors": "Against measured barriers of interstitials, r²SCAN missed 13 in covalent semiconductors, mostly silicon, by 0.11 eV on average (at worst 0.75 too low); 5 of H, Li and He in TiO₂, SnO₂ and In₂O₃ by 0.42 eV on average (at worst 1.15 too low); and 10 loosely measured ones, most in nitrides, by 0.43 eV on average (at worst 1.15 too low). HSE06 did about as well. None was of a halogen or in HfO₂, ZrO₂ or Al₂O₃, and a measured barrier can include trapping or be along a harder direction. The search can miss a lower form or path. A second one, with other random starts and twice the effort, moved 3 of 97 barriers by over 0.1 eV. VASP, on the same structures, came within 0.02 eV of 18 r²SCAN barriers of closed-shell defects in hosts with a gap, on average, and 0.11 at worst.", "migration_barrier_eV": {"r2SCAN": 1.69, "HSE06": 1.74}, "r2SCAN_barrier_is_for_travel": "in all three dimensions", "directions": {"about": "These are r²SCAN's as relaxed, and those by extent count from form A. Directions and planes are in the conventional cell, and stand for their equivalents, which together may span more dimensions than one path does. All but the lowest had a lighter search, and so are upper bounds.", "r2SCAN_barriers_by_extent_of_travel_eV": {"in all three dimensions": 1.69}}, "path": {"about": "Structures and energies here are r²SCAN's as relaxed, before the final single points, and energies count from form A. A letter stands for all of a form's copies by symmetry, and a hop may be taken either way. Up to five of the lowest forms are listed, with those on the path. Other atoms than those named may lie well off their sites.", "forms": {"A": {"r2SCAN_energy_eV": 0.0, "is": "Pt between the sites. Nearest to the guest are 4 O at 2.02 Å."}, "B": {"r2SCAN_energy_eV": 1.16, "is": "Pt between the sites. Nearest to the guest are 4 O at 1.96 to 2.03 Å."}, "C": {"r2SCAN_energy_eV": 2.02, "is": "Pt between the sites. Nearest to the guest are 4 O at 2.03 Å and 2 O at 2.44 Å."}}, "hops": [{"hop": 1, "between": ["A", "B"], "largest_moves": "Pt by 1.5 Å", "r2SCAN_energies_along_it_eV": [0.0, 1.08, 1.69, 1.29, 1.16], "is_the_highest": true, "its_moments_or_occupations_change_on_the_way": true}], "a_sequence_of_hops_that_repeats": [1, 1], "at_the_highest_saddle": "Nearest to the guest are 4 O at 1.95 to 2.19 Å."}, "r2SCAN_as_relaxed_by_sites_in_the_supercell_eV": {"96": 1.69, "216": 1.69, "96, for the larger cell's form and saddle": 1.69}, "structures": {"about": "The cells are the host's r²SCAN ones. The atoms are those within 4.5 Å of the guest, in Å from it, as r²SCAN relaxed them. The saddle needn't lie beside the lowest form.", "space_group": "I4_1/amd (141)", "conventional_cell_ang": [[3.778, 0.0, 0.0], [0.0, 3.778, 0.0], [0.0, 0.0, 9.583]], "supercell_ang": [[0.0, 11.334, -9.583], [-11.334, 0.0, -9.583], [-11.334, 0.0, 9.583]], "lowest_form": ["Pt 0.00 0.00 0.00", "O 0.00 -2.01 -0.24", "O -2.01 0.00 0.24", "O 2.01 0.00 0.24", "O 0.00 2.01 -0.24", "Ti 2.01 2.01 0.00", "Ti -2.01 2.01 0.00", "Ti 2.01 -2.02 0.00", "Ti -2.01 -2.02 0.00", "O 0.00 0.00 -2.86", "O 0.00 0.00 2.86", "Ti 0.00 1.90 -2.44", "Ti 1.90 0.00 2.44", "Ti 0.00 -1.91 -2.44", "Ti -1.91 0.00 2.44", "O 1.87 1.90 -1.96", "O -1.87 1.90 -1.96", "O 1.91 1.87 1.96", "O -1.91 1.87 1.96", "O 1.90 -1.87 1.96", "O 1.87 -1.91 -1.96", "O -1.87 -1.91 -1.96", "O -1.91 -1.87 1.96", "O 1.95 3.82 0.42", "O -1.96 3.82 0.42", "O 3.82 1.95 -0.42", "O -3.82 1.95 -0.42", "O 1.95 -3.82 0.42", "O 3.82 -1.96 -0.42", "O -1.95 -3.82 0.42", "O -3.82 -1.96 -0.42"], "highest_saddle": ["Pt 0.00 0.00 0.00", "O 0.00 -1.24 1.50", "O -0.02 0.78 -1.83", "O -1.88 0.51 0.58", "O 2.04 0.53 0.60", "O 1.84 -1.27 -1.02", "Ti -2.04 0.59 -1.55", "Ti 2.06 0.64 -1.53", "Ti -2.03 -1.44 1.05", "O -2.10 -1.35 -1.08", "Ti 2.08 -1.40 1.09", "O 0.01 2.48 1.41", "O -1.96 2.44 -0.98", "O 1.95 2.45 -0.99", "Ti 1.94 2.50 1.01", "Ti -1.91 2.54 0.99", "O -0.02 -3.18 -1.82", "Ti -0.01 -1.34 3.48", "O -1.85 -3.21 0.57", "O 1.89 -3.19 0.58", "O -1.92 -1.39 2.99", "O 1.93 -1.36 3.00", "O 0.00 0.57 3.79", "Ti 0.00 0.59 -3.86", "Ti 1.85 -3.17 -1.43", "O 1.92 0.58 -3.43", "O -1.92 0.55 -3.44", "Ti -1.93 -3.17 -1.45", "Ti 0.01 2.46 3.37", "O -3.82 -1.34 1.40", "O -1.89 2.46 2.97", "O 1.91 2.45 2.98", "O 3.85 0.56 -1.85", "O -3.85 0.62 -1.86", "O 3.85 -1.37 1.41", "O 0.00 -1.31 -4.20"]}, "warnings_in_any_run_including_those_set_aside": {"cutoff_below_recommended": "The cutoff of 420 eV is below the recommended 500 eV.", "changed_orbitals": "An atom's p, d or f electrons moved to other orbitals or atoms between two SCF runs.", "neb_electronic_states": "The barrier may be based on energies from two different electronic states.", "neb_end_point": "The last end point is at least 1.117 eV higher than another geometry on the same side of the energy maximum, so the barrier from this end point is underestimated.", "lost_moment": "An atom or the cell lost its initial magnetic moment."}, "run_times": ["a first look at one charge, with several r²SCAN relaxations side by side, in our DFT code (97 atoms): 400 s on 16 vCPUs (AMD EPYC).", "a stretch of the search, which is many r²SCAN relaxations and elastic bands, in our DFT code, 3 runs (97 to 217 atoms): 199 to 6,044 s each on 16 vCPUs (AMD EPYC).", "r²SCAN single point, in our DFT code, 2 runs (97 atoms): 17 to 105 s each on 16 vCPUs (AMD EPYC).", "r²SCAN single point, at the higher cutoff and on the finer mesh, in our DFT code, 2 runs (217 atoms): 230 to 233 s each on 16 vCPUs (AMD EPYC).", "relaxations in r²SCAN and then in HSE06, in our DFT code (97 atoms): 105 s on 16 vCPUs (AMD EPYC).", "elastic bands in r²SCAN and then in HSE06, with their ends' relaxations, in our DFT code (97 atoms): 518 s on 16 vCPUs (AMD EPYC).", "HSE06 single point, in our DFT code (97 atoms): 70 s on 16 vCPUs (AMD EPYC).", "r²SCAN single points that test a closed shell against spin-polarised states, in our DFT code (217 atoms): 573 s on 16 vCPUs (AMD EPYC).", "r²SCAN and HSE06 single points that test a closed shell against spin-polarised states, in our DFT code, 2 runs (97 atoms): 261 to 460 s each on 16 vCPUs (AMD EPYC)."]}